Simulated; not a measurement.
{"formula": "NaBa2AmO6", "space_group": "Fm-3m", "property": "magnetic ground state among collinear orders", "method": {"name": "r²SCAN", "program": "dft", "known_error": "On compounds of Ce, Yb and the actinides in our tests, it told rightly whether a magnet has a net moment or is an antiferromagnet in 29 of 41, and gave moments to 30 of 43 that have no magnetic order."}, "notes": ["The values leave out spin–orbit coupling.", "Nearly all the compounds of Am from which the hull is built are copies of like elements' compounds, so a missing competing phase is likelier than usual.", "In our tests against measurement, r²SCAN bound trivalent americium too weakly, by about 0.8 eV for each Am atom, and tetravalent by 0.4. So it can make americium divalent where it really isn't.", "The gap in r²SCAN is typically 20 to 30% too narrow, by our tests."], "values": {"magnetic_order": "none", "kind_of_order_is_decided_in_this_method": true, "net_moment_μB_per_formula_unit": 0.0}, "structure": {"cell": {"a": 8.483}, "sites": [["Na", "4a", 0, 0, 0], ["Ba", "8c", 0.25, 0.25, 0.25], ["Am", "4b", 0.5, 0.5, 0.5], ["O", "24e", 0.2674, 0, 0]], "relaxed_in": "r²SCAN", "starting_structure": "a guess, made by putting other elements into another crystal's structure, with its cell estimated from like compounds, by learned potentials and a fit to DFT's volumes"}, "ground_state": {"method": "r²SCAN", "program": "dft", "energy_above_hull_meV_per_atom": 10}, "notes_on_the_results": {"notes": ["No moments survive from a start with parallel spins. The first, coarse run had moments, which died in the relaxation."]}}